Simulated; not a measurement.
{"formula": "LaCuAgSi2", "space_group": "I-4m2", "property": "plasma frequency and Fermi velocity", "method": {"name": "r²SCAN", "program": "The DFT code and BoltzTraP2 26.3.1", "known_error": "In our tests on 28 metals, its plasma frequencies missed the measured ones by 13% in the median and were mostly too high, most of all in the magnets Fe and FeSn, at 1.7 and 2.6 times the measured."}, "notes": ["BoltzTraP2 interpolated the bands from 210 irreducible k-points. The sums over the Fermi surface are at 300 K, without spin–orbit coupling. The plasma frequency is Drude's, unscreened. All electrons are taken to have one mean free path λ, which isn't calculated. Correlations that make electrons heavier are left out."], "structure": {"cell": {"a": 4.238, "c": 10.276}, "sites": [["La", "2a", 0, 0, 0], ["Cu", "2c", 0, 0.5, 0.25], ["Ag", "2d", 0, 0.5, 0.75], ["Si", "4e", 0, 0, 0.384]], "relaxed_in": "r²SCAN", "starting_structure": "a calculated one from the Open Quantum Materials Database"}, "values": {"plasma_frequency_eV": 4.6, "rms_fermi_velocity_1e5_m_per_s": 7.43, "resistivity_times_mean_free_path_1e-16_ohm_m2": 17.8, "lowest_plasma_frequency_eV": 4.53, "highest_plasma_frequency_eV": 4.63, "resistivity_times_mean_free_path_along_best_axis_1e-16_ohm_m2": 16.1, "resistivity_times_mean_free_path_along_worst_axis_1e-16_ohm_m2": 18.7}, "ground_state": {"method": "r²SCAN", "program": "dft", "energy_above_hull_meV_per_atom": 35, "magnetic_order": "none"}, "notes_on_the_results": {"notes": ["The plasma frequency is 4.63 eV in the ab plane and 4.53 along c, with a root mean square of 4.60. On their own k-mesh, these sums have 0.27 states per eV and atom at the Fermi level.", "The resistivity times λ is 18.7 × 10⁻¹⁶ Ω m² in the ab plane and 16.1 along c, with a harmonic mean of 17.8."]}, "run_times": {"this_property": ["r²SCAN single point with band energies, 3 runs (5 atoms, 512 k-points): from 14 s (bands at 89 k-points) to 26 s (bands at 320 k-points) on 4 vCPUs, summing to 59 s.", "BoltzTraP2, band interpolation and Boltzmann transport, 2 runs (5 atoms, 4 bands): 6 s (89 irreducible k-points) and 9 s (210 irreducible k-points) on 4 vCPUs (AMD EPYC).", "Together these used 4.9 vCPU-minutes."]}}